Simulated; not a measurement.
{"formula": "Zr2Co2Ni", "space_group": "Immm", "property": "magnetic moments under pressure", "method": {"name": "r²SCAN, from cells of slightly less and more volume with the shape and atoms relaxed, at 0 K", "program": "dft", "known_error": "In our tests of r²SCAN on three strongly magnetic metals, the net moment's fall with pressure was within 12% of the measured one in two of them, but three times too small in YFe₂, and in 29 crystals whose d ln m/d ln V was 1 or more, another meta-GGA found no magnetic order in half, and typically differed by a factor of two in the rest."}, "notes": ["The remaining notes are on the crystal's structure and ground state.", "r²SCAN puts the magnetic metals Cr, Fe and Co too low in energy beside many of their compounds, so one that has been made can seem unstable, most of all where that element is among its competing phases.", "r²SCAN can give a metal moments that are too large, or that the real one lacks, and can choose the wrong order."], "structure": {"cell": {"a": 4.04, "b": 5.016, "c": 7.451}, "sites": [["Zr", "4i", 0, 0, 0.29], ["Co", "4g", 0, 0.2762, 0], ["Ni", "2b", 0, 0.5, 0.5]], "relaxed_in": "r²SCAN", "starting_structure": "a calculated one from the Alexandria database"}, "values": {"log_moment_slope_with_log_volume": 4.45, "hydrostatic_bulk_modulus_GPa": 151}, "ground_state": {"method": "r²SCAN", "program": "dft", "energy_above_hull_meV_per_atom": 126, "magnetic_order": "antiferromagnetic"}, "notes_on_the_results": {"notes": ["With 2% less and more volume (steps of 0.02 in ln V), and the shape and atoms relaxed, in the same magnetic order, the pressure changes by +3.17 and −2.89 GPa, which is a bulk modulus of 151 GPa. Each 1% of volume changes a by 0.45%, b by 0.26% and c by 0.29%.", "The integral of the spin density's size, which is 0.57 μB per atom, changes by −8.73% when squeezed and by +9.07% when stretched, so d ln m/d ln V is 4.45."]}, "run_times": {"this_property": ["r²SCAN relaxation in a fixed cell, 8 runs (10 atoms, 560 k-points, spin-polarised): from 16 s (2 steps) to 29 s (1 step) on 16 vCPUs, summing to 3.0 min."]}}